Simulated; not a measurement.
{"formula": "Ca3Zn3Ga", "space_group": "C2/m", "property": "orbital make-up of the electronic states", "method": {"name": "r²SCAN, with Löwdin's projections of the states", "program": "our DFT code", "known_error": "In our tests on 61 crystals, our DFT code and VASP agreed within 0.05 eV on a centre and 1 point on a share nine times in ten, but another choice of orbitals often changes a share by 10 to 60% of itself, and typically moves a centre by 0.1 eV, or by 0.3 for an early metal's d and 0.7 for a metal's p."}, "notes": ["Our DFT code projects the states on free atoms' orbitals, made orthogonal by Löwdin's method, and our own script averages over energy, so counts and shares are approximate.", "A shell's centre is the mean energy of the middle 80% of its filled states, over all its element's atoms, and its marks are the means around their 10% and 90% points. Its count includes its share of the bonds, so a formally empty shell has one too.", "In our tests against measurement (in arXiv:1505.05245 and arXiv:2007.11150), r²SCAN put the d states of Zn and Cd 1.6 to 3.2 eV too high.", "Energies are from the Fermi level, and states are counted down to −17 eV. A shell may have gaps between its marks, so its centre is a mean and needn't be a level. Weight in a distant band can pull a mark far out, and the centre too.", "Densities of states are of both spins, and are converged to about 5%, except beside narrow peaks and in dips. Those at the Fermi level are averaged over about 0.1 eV, so beside a steep edge they take in its tail.", "The rest of the states lies in shells that aren't named, such as most elements' outer s, or in no orbital, as between the atoms. Most metals' empty p shells aren't projected on, so their neighbours' counts and shares take in part of that weight.", "The empty d shell of Ca is projected on for the shares, and not for the counts.", "The d shell of Ca is wide enough to take in part of the neighbours' states, so its weight at the Fermi level can be too high."], "values": {"filled_shells": {"Zn 3d": {"electrons_per_atom": 10.0, "centre_eV": -7.34, "lower_mark_eV": -7.7, "upper_mark_eV": -7.1}, "Ga 4s": {"electrons_per_atom": 1.7, "centre_eV": -6.13, "lower_mark_eV": -8.3, "upper_mark_eV": -2.3}, "Ga 4p": {"electrons_per_atom": 3.6, "centre_eV": -2.0, "lower_mark_eV": -5.4, "upper_mark_eV": -0.4}}, "states_at_the_fermi_level_per_eV_per_atom": 0.57, "mean_states_per_eV_per_atom_in_ranges_from_the_fermi_level": {"−1.5 to 0 eV": 0.5, "−0.3 to 0 eV": 0.58, "0 to 0.3 eV": 0.57, "0 to 1.5 eV": 0.58}, "shares_at_the_fermi_level_percent": {"Ca 3d": 46, "Ga 4p": 15, "Zn 3d": 1, "Ga 4s": 1, "the rest": 38}, "states_at_the_fermi_level_per_eV_per_atom_of_its_element": {"Ca 3d": 0.61, "Zn 3d": 0.008, "Ga 4s": 0.023, "Ga 4p": 0.59}}, "structure": {"cell": {"a": 10.769, "b": 4.42, "c": 14.934, "beta": 109.83}, "sites": [["Ca", "4i", 0.0431, 0, 0.3903], ["Ca", "4i", 0.105, 0, 0.921], ["Ca", "4i", 0.2587, 0, 0.2339], ["Zn", "4i", 0.3674, 0, 0.4591], ["Zn", "4i", 0.4026, 0, 0.9213], ["Zn", "4i", 0.4428, 0, 0.7635], ["Ga", "4i", 0.2493, 0, 0.6052]], "relaxed_in": "r²SCAN", "starting_structure": "a calculated one from the Alexandria database"}, "ground_state": {"method": "r²SCAN", "program": "our DFT code", "energy_above_hull_meV_per_atom": 25, "magnetic_order": "none"}, "notes_on_the_results": {"notes": ["Within 1.5 eV of the Fermi level the density of states, per eV and atom and averaged over about 0.1 eV, is highest (0.66) at +1.35 eV. Within 1.5 eV of the Fermi level it is lowest (0.34) at −1.45 eV."]}, "run_times": {"this_property": ["Our DFT code, r²SCAN single point with density of states, 2 runs (14 atoms, 9×9×9 k-mesh, 16×16×16 k-mesh for the density of states): 9.1 to 13 min each on 16 vCPUs (AMD EPYC).", "Of these, the runs added for the analysis of the shells (methods run: r²SCAN) used 3.4 vCPU-hours.", "Of these, the runs added for the analysis of the Fermi level (methods run: r²SCAN) used 2.4 vCPU-hours.", "A calculation may also rest on runs that weren't added for it."]}}